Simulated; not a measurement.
{"formula": "Rb3ReO5", "space_group": "P3_121", "property": "relaxed structure and formation energy", "method": {"name": "r²SCAN", "program": "dft", "known_error": "On oxides and halides in our tests, it missed measured formation enthalpies by 0.07 eV per atom and volumes by 1% on average. Its competing phases and elements may have used any of our builds. Put on one zero, their energies agreed within 0.13 meV per atom in nine of ten, but about one magnetic run in fifty ended in another state."}, "notes": ["A learned potential took the relaxation's first steps, and DFT finished it. No distortion of lower symmetry was looked for, except any that an order of spins or orbitals brings, so the crystal may be unstable against one.", "The values with spin–orbit coupling rest on a further run, with no atom moved. All the others leave it out.", "The hull is built from a list of measured and predicted phases of these elements, in the same method. Most of those were relaxed by a learned potential and then loosely by DFT, which in a few left the potential's cell as it was.", "In our tests the cohesive energies of 22 transition metals missed by 0.4 eV per atom on average, and a compound carries its elements' errors in proportion.", "A label such as Rb1 counts that element's sites, in the structure's order.", "The formation energy is relative to bcc Rb, hcp Re and O₂ molecules.", "Our list of phases has no other structure of this formula, so none was compared.", "The gap in r²SCAN is typically 20 to 30% too narrow, by our tests."], "values": {"formation_energy_eV_per_atom": -1.967, "energy_above_hull_meV_per_atom": 0, "cohesive_energy_eV_per_atom": 4.63, "band_gap_eV": 3.23, "gap_is_direct": false, "least_direct_gap_eV": 3.24, "density_g_per_cm3": 4.97, "volume_Å3_per_atom": 19.4, "magnetic_order": "none", "formation_energy_with_spin_orbit_eV_per_atom": -1.96, "band_gap_with_spin_orbit_eV": 3.17, "least_direct_gap_with_spin_orbit_eV": 3.18, "dimensions_of_bonding": 3, "is_polar": false, "nearest_neighbours_Å": {"Re–O": 1.79, "Rb–O": 2.77}, "neighbours": {"Rb1": "6 O (2 at 2.78, 2 at 2.81 and 2 at 3.21 Å) [RbO₆ octahedron, uneven bonds, angles 81 to 109°]", "Rb2": "9 O at 2.77 to 3.56 Å [1 more O at 4.08 Å]", "Re": "5 O (2 at 1.79, 1 at 1.80 and 2 at 1.85 Å) [ReO₅ trigonal bipyramid]", "O1": "1 Re at 1.80 Å and 4 Rb (2 at 2.77 and 2 at 3.21 Å)", "O2": "1 Re at 1.79 Å and 5 Rb (1 at 2.78, 2 at 2.83 and 2 at 3.56 Å)", "O3": "1 Re at 1.85 Å and 5 Rb at 2.81 to 3.27 Å"}, "shortest_distances_of_other_pairs_Å": {"Rb–Re": 3.69, "Rb–Rb": 3.73}, "lowest_mixture_of_other_formulas": [{"formula": "Rb4Re2O9", "space_group": "C2/c", "share_of_atoms": 0.556, "formation_energy_eV_per_atom": -2.002, "structure_is_by_analogy": true}, {"formula": "Rb5ReO6", "space_group": "C2/m", "share_of_atoms": 0.444, "formation_energy_eV_per_atom": -1.776, "structure_is_by_analogy": true}], "energy_above_that_mixture_meV_per_atom": -65}, "structure": {"cell": {"a": 6.324, "c": 15.122}, "sites": [["Rb", "3a", 0.2855, 0, "1/3"], ["Rb", "6c", 0.074, 0.366, 0.9165], ["Re", "3b", 0.3794, 0, "5/6"], ["O", "3b", 0.6637, 0, "5/6"], ["O", "6c", 0.1498, 0.309, 0.2527], ["O", "6c", 0.2379, 0.7144, 0.7681]], "relaxed_in": "r²SCAN", "before_relaxation": {"source": "a guess, made by putting other elements into another crystal's structure, and relaxing or resizing it with learned potentials", "space_group": "P3_121", "cell": {"a": 6.304, "c": 15.281}, "sites": [["Rb", "3a", 0.2889, 0, "1/3"], ["Rb", "6c", 0.0687, 0.3628, 0.9171], ["Re", "3b", 0.374, 0, "5/6"], ["O", "3b", 0.659, 0, "5/6"], ["O", "6c", 0.1522, 0.3055, 0.2519], ["O", "6c", 0.2309, 0.7148, 0.7681]]}}, "notes_on_the_results": {"notes": ["The relaxed crystal is itself among the listed phases, one built by analogy.", "No moments survive from a start with parallel spins.", "The band gap is indirect, from Γ to M. The least direct gap lies at M."]}, "run_times": {"relaxation_and_ground_state": ["The learned potential PET-MAD, first guess at the structure, which DFT may not use (27 atoms): 9 s on 4 vCPUs (AMD EPYC).", "r²SCAN single point (27 atoms, 36 k-points, spin-polarised): 12 s on 16 vCPUs (Intel Xeon).", "r²SCAN single point, 2 runs (27 atoms): 25 s (36 k-points) and 46 s (72 k-points) on 4 vCPUs (Intel Xeon).", "r²SCAN relaxation (27 atoms, 36 k-points, 5 steps): 18 s on 16 vCPUs (Intel Xeon).", "r²SCAN single point with band energies, 3 runs (27 atoms, 36 k-points): from 11 s (bands at 12 k-points) to 17 s (bands at 17 k-points) on 16 vCPUs (Intel Xeon), summing to 41 s.", "r²SCAN+SOC single point with band energies (27 atoms, 36 k-points, bands at 10 k-points): 49 s on 16 vCPUs (Intel Xeon).", "Together these used 37 vCPU-minutes."]}}